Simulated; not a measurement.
{"formula": "Zr6AgO", "space_group": "P-1", "property": "optical response and colour of a metal", "method": {"name": "r²SCAN", "program": "dft", "known_error": "In our tests on 21 metals, its reflectance near 633 nm missed the measured one by 4 percentage points in the median, but by 19 to 28 in copper, TiN and AuAl₂, and in an earlier test by 38 in VN."}, "notes": ["The spectrum is that of independent particles, without local fields or spin–orbit coupling. The free electrons' damping isn't calculated, but taken as 0.1 eV. The transitions between bands are smeared by 0.1 eV, and their lifetimes, which would smooth peaks and dips, are left out.", "A reflectance is a flat surface's at normal incidence, and the colour is that of its mirror reflection in daylight. They and ε are means over polarisations. The film is free-standing and has that mean ε, and the sunlight is AM1.5G. The sphere is far smaller than the wavelength, and a value for a range is a mean over photon energy.", "The lowest plasmon is taken as the first energy at which ε₁ rises through zero with an ε₂ under 2, or under 5 if that zero is sharp. The strongest peak of energy loss can lie far higher. Over 8 eV ε₁ often grazes zero, so the plasmon can be many eV wide, and another zero could have counted. Its energy hasn't been tested against measurement."], "structure": {"cell": {"a": 5.105, "b": 5.803, "c": 5.933, "alpha": 98.6, "beta": 112.98, "gamma": 89.57}, "sites": [["Zr", "2i", 0.0939, 0.6228, 0.2534], ["Zr", "2i", 0.2757, 0.1719, 0.5264], ["Zr", "2i", 0.4328, 0.7067, 0.8468], ["Ag", "1a", 0, 0, 0], ["O", "1h", 0.5, 0.5, 0.5]], "relaxed_in": "r²SCAN", "starting_structure": "a calculated one from the Alexandria database"}, "values": {"unscreened_plasma_energy_of_free_electrons_eV": 2.5, "least_unscreened_plasma_energy_over_polarisations_eV": 2.09, "polarisation_of_plasmon_and_onset": "in the direction in which the crystal conducts best", "lowest_plasmon_eV": 15.15, "interband_onset_eV": null, "reflectance_percent": {"450 nm": 54, "550 nm": 54, "633 nm": 55, "650 nm": 56}, "permittivity_at_633_nm": {"ε1": -0.45, "ε2": 22}, "interband_ε2": {"0.5 eV": 73, "0.75 eV": 48, "1 eV": 36, "1.25 eV": 32, "1.5 eV": 27, "2 eV": 21, "3 eV": 14, "5 eV": 7.0}, "plasmonic_quality_−ε1/ε2_at_633_nm": 0.02, "colour_CIELAB": {"L*": 79, "a*": 1, "b*": 1, "C*": 1}, "sunlight_absorbed_by_an_opaque_piece_percent": 42, "daylight_through_a_10_nm_film_percent": 22, "width_of_hyperbolic_range_eV": 0.0, "absorption_of_a_small_sphere_in_water_um2_per_um3": {"400 to 700 nm": 15, "700 to 1350 nm": 4.9}, "mean_interband_ε2_from_800_to_2500_nm": 40}, "ground_state": {"method": "r²SCAN", "program": "dft", "energy_above_hull_meV_per_atom": 109, "magnetic_order": "none"}, "notes_on_the_results": {"notes": ["The free electrons' plasma energy is 2.50 eV (2.9 at 23° from a, 2.5 at 36° from c and 2.1 at 24° from b). The plasmon is given for light polarised in the direction in which the crystal conducts best. That polarisation's ε₁ first rises through zero at 0.95 eV, but with an ε₂ of 40 that is too damped to count as a plasmon. The lowest zero that is sharp, or has little loss, is the plasmon at 15.15 eV.", "For light polarised in the direction in which the crystal conducts best, the ε₂ of the transitions between bands is already over 1 at 0.3 eV, the lowest energy that is looked at, so no onset is given. A clear window, in which it stays under 1 just above the plasmon, is looked for only where the plasmon lies under 5 eV.", "At 633 nm, by axis, ε is −3.4 + 24i at 30° from a, 0.44 + 22i at 54° from b and 1.6 + 20i at 36° from b. Depending on the polarisation, the reflectance runs from 52 to 59%, a contrast of 7 points.", "The absorption of a small sphere of it in water has no strong, clear peak between 0.5 and 5 eV, but rises to 74 μm² per μm³ by 5 eV. The sphere's plasmon needs ε₁ near −3.5 and a small ε₂.", "From 0.54 eV to 2.79 eV, ε₁ is negative for one polarisation and positive for another. But to count as hyperbolic it has to be larger in size than ε₂ in both, and no such range is 0.05 eV wide. Within that stretch it comes nearest at 0.92 eV, where ε is −10 + 36i at 49° from b and 6.5 + 46i at 37° from a."]}, "run_times": {"this_property": ["r²SCAN single point with independent-particle optics (8 atoms, 392 k-points, 196-point k-mesh for the optics, 127 bands, k·p interpolation between the k-points): 53 s on 16 vCPUs (Intel Xeon)."]}}